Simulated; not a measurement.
{"series": "Fluorite oxides with 2 Gd on cation sites and 2 F on anion sites, in a cell of 32 formula units, stress-free", "what_changes": "the host", "about": "These values are gathered from the members' own records, and the series may have further members that aren't given here. A pair of members is compared in the methods that have both. The methods disagree on it if two put it in opposite orders, each by more than any stated margin, and it's otherwise too close to tell if one is within that margin. Signs are counted likewise. A percentage is null where the mean size is within the margin. Agreement between methods doesn't show that they're right.", "quantities": [{"quantity": "the monoclinic (P2₁/c) phase's energy over the polar phase's, in meV per formula unit", "methods_and_checks": ["DFT, from structures that the learned potential PET-MAD proposed. Each semilocal functional has its own relaxations, and any other method is a single point on those of r²SCAN+rVV10. The nearest checks against measurements follow, for r²SCAN+rVV10. The tetragonal phase's energy over the monoclinic's at 0 K, against the heats of that change in hot HfO2 and ZrO2: 28% too high on 2 values (mark 30%); the change is 98% off. This missed our marks. Whether the dopants with which one lab found a high remanent polarisation (Y, La, Sr, Ba, Nd, Sm and Er) favour polar over monoclinic HfO2, at 6.25%, more than those with a low one (Al, Ga, In, Mg, Co and Ni): 42 of 42 pairs go the right way. This met our marks. The order within either group wasn't tested. Which way HfO2's phases move with more Y, Sr, Ba, Mg or Ce, against experiment: 5 of 6 go the right way. This met our marks. The wrong one is Mg's."], "members": [{"member": "Hf0.5Zr0.5O2", "r²SCAN+rVV10": -28.6, "PBEsol": -46.8, "LDA": -33.7, "HSE06": -57.1}, {"member": "HfO2", "r²SCAN+rVV10": -32.8, "r²SCAN": -50.2, "PBEsol": -50.2, "LDA": -38.3, "HSE06": -59.2}, {"member": "ZrO2", "r²SCAN+rVV10": -23.0, "r²SCAN": -39.0, "PBEsol": -42.0, "LDA": -29.0, "HSE06": -50.7}]}, {"quantity": "the tetragonal (P4₂/nmc) phase's energy over the polar phase's, in meV per formula unit", "methods_and_checks": ["DFT, from structures that the learned potential PET-MAD proposed. Each semilocal functional has its own relaxations, and any other method is a single point on those of r²SCAN+rVV10. The nearest checks against measurements follow, for r²SCAN+rVV10. The tetragonal phase's energy over the monoclinic's at 0 K, against the heats of that change in hot HfO2 and ZrO2: 28% too high on 2 values (mark 30%); the change is 98% off. This missed our marks. Whether the dopants with which one lab found a high remanent polarisation (Y, La, Sr, Ba, Nd, Sm and Er) favour polar over monoclinic HfO2, at 6.25%, more than those with a low one (Al, Ga, In, Mg, Co and Ni): 42 of 42 pairs go the right way. This met our marks. The order within either group wasn't tested. Which way HfO2's phases move with more Y, Sr, Ba, Mg or Ce, against experiment: 5 of 6 go the right way. This met our marks. The wrong one is Mg's."], "members": [{"member": "Hf0.5Zr0.5O2", "note": "Its own record lists a doubt. Of the Hf and Zr that could have eight bonds in the tetragonal cell, fewer keep them in r²SCAN (50%) than in r²SCAN+rVV10 (87%). So that cell has distorted there, and part of the difference between the functionals is one of structure.", "r²SCAN+rVV10": 45.1, "PBEsol": 41.8, "LDA": 30.7, "HSE06": 45.5}, {"member": "HfO2", "r²SCAN+rVV10": 68.0, "r²SCAN": 68.0, "PBEsol": 62.3, "LDA": 57.7, "HSE06": 64.4}, {"member": "ZrO2", "r²SCAN+rVV10": 23.6, "r²SCAN": 27.6, "PBEsol": 22.7, "LDA": 6.9, "HSE06": 28.7}]}, {"quantity": "the polar phase's gap, in eV", "methods_and_checks": ["DFT, from structures that the learned potential PET-MAD proposed. Each semilocal functional has its own relaxations, and any other method is a single point on those of r²SCAN+rVV10. The gap counts a defect's level. The nearest checks against measurements follow. The HSE06 gap, against a film of Hf0.5Zr0.5O2: 6% too high on 1 value (mark 10%). This met our marks."], "members": [{"member": "Hf0.5Zr0.5O2", "r²SCAN+rVV10": 4.57, "r²SCAN": 4.57, "PBEsol": 4.03, "LDA": 4.05, "HSE06": 5.71}, {"member": "HfO2", "r²SCAN+rVV10": 4.92, "r²SCAN": 4.93, "PBEsol": 4.33, "LDA": 4.31, "HSE06": 6.08}, {"member": "ZrO2", "r²SCAN+rVV10": 4.42, "r²SCAN": 4.43, "PBEsol": 3.88, "LDA": 3.9, "HSE06": 5.53}], "agreement": {"margin": 0.03, "all methods": {"on_each_member's_sign": {"agree": 3, "disagree": 0}, "on_each_pair's_order": {"agree": 3, "disagree": 0}}, "r²SCAN against r²SCAN+rVV10": {"on_each_member's_sign": {"agree": 3, "disagree": 0}, "on_each_pair's_order": {"agree": 3, "disagree": 0}, "mean_difference": 0.00667, "mean_absolute_difference_as_percent_of_the_mean_size": 0.1, "mean_absolute_difference_in_changes_between_members_as_percent_of_their_mean_size": 2.0}, "PBEsol against r²SCAN+rVV10": {"on_each_member's_sign": {"agree": 3, "disagree": 0}, "on_each_pair's_order": {"agree": 3, "disagree": 0}, "mean_difference": -0.557, "mean_absolute_difference_as_percent_of_the_mean_size": 12.0, "mean_absolute_difference_in_changes_between_members_as_percent_of_their_mean_size": 10.0}, "LDA against r²SCAN+rVV10": {"on_each_member's_sign": {"agree": 3, "disagree": 0}, "on_each_pair's_order": {"agree": 3, "disagree": 0}, "mean_difference": -0.55, "mean_absolute_difference_as_percent_of_the_mean_size": 11.9, "mean_absolute_difference_in_changes_between_members_as_percent_of_their_mean_size": 18.0}, "HSE06 against r²SCAN+rVV10": {"on_each_member's_sign": {"agree": 3, "disagree": 0}, "on_each_pair's_order": {"agree": 3, "disagree": 0}, "mean_difference": 1.14, "mean_absolute_difference_as_percent_of_the_mean_size": 24.5, "mean_absolute_difference_in_changes_between_members_as_percent_of_their_mean_size": 10.0}}}, {"quantity": "the barrier to uniform reversal by the tetragonal structure, in meV per formula unit", "methods_and_checks": ["DFT, from structures that the learned potential PET-MAD proposed. Each semilocal functional has its own relaxations, and any other method is a single point on those of r²SCAN+rVV10. A barrier is its top over the starting state, so it leaves out the larger climb from any lower structure on the way. Barriers have no measured values. The nearest checks against measurements follow, for r²SCAN+rVV10. The steepest slope of a uniform reversal's energy against its polarisation, on the route where it's least, against the coercive fields along c of (111) HfO2 films with Ce, Y or Zr: 7.7 times as large on 5 values (mark 50%). This missed our marks. Films switch by nuclei and moving walls."], "members": [{"member": "Hf0.5Zr0.5O2", "r²SCAN+rVV10": 59.6, "r²SCAN": 57.2, "PBEsol": 56.3, "LDA": 54.6, "HSE06": 56.7}, {"member": "HfO2", "r²SCAN+rVV10": 73.8, "r²SCAN": 72.3, "PBEsol": 72.4, "LDA": 68.0, "HSE06": 68.6}, {"member": "ZrO2", "r²SCAN+rVV10": 37.1, "r²SCAN": 36.6, "PBEsol": 36.2, "LDA": 32.3, "HSE06": 37.2}], "agreement": {"margin": 2.0, "all methods": {"on_each_member's_sign": {"agree": 3, "disagree": 0}, "on_each_pair's_order": {"agree": 3, "disagree": 0}}, "r²SCAN against r²SCAN+rVV10": {"on_each_member's_sign": {"agree": 3, "disagree": 0}, "on_each_pair's_order": {"agree": 3, "disagree": 0}, "mean_difference": -1.47, "mean_absolute_difference_as_percent_of_the_mean_size": 2.6, "mean_absolute_difference_in_changes_between_members_as_percent_of_their_mean_size": 5.2}, "PBEsol against r²SCAN+rVV10": {"on_each_member's_sign": {"agree": 3, "disagree": 0}, "on_each_pair's_order": {"agree": 3, "disagree": 0}, "mean_difference": -1.87, "mean_absolute_difference_as_percent_of_the_mean_size": 3.3, "mean_absolute_difference_in_changes_between_members_as_percent_of_their_mean_size": 6.5}, "LDA against r²SCAN+rVV10": {"on_each_member's_sign": {"agree": 3, "disagree": 0}, "on_each_pair's_order": {"agree": 3, "disagree": 0}, "mean_difference": -5.2, "mean_absolute_difference_as_percent_of_the_mean_size": 9.1, "mean_absolute_difference_in_changes_between_members_as_percent_of_their_mean_size": 2.7}, "HSE06 against r²SCAN+rVV10": {"on_each_member's_sign": {"agree": 3, "disagree": 0}, "on_each_pair's_order": {"agree": 3, "disagree": 0}, "mean_difference": -2.67, "mean_absolute_difference_as_percent_of_the_mean_size": 4.8, "mean_absolute_difference_in_changes_between_members_as_percent_of_their_mean_size": 14.4}}}, {"quantity": "the barrier to uniform reversal across the cation planes, in meV per formula unit", "methods_and_checks": ["DFT, from structures that the learned potential PET-MAD proposed. Each semilocal functional has its own relaxations, and any other method is a single point on those of r²SCAN+rVV10. A barrier is its top over the starting state, so it leaves out the larger climb from any lower structure on the way. Barriers have no measured values. The nearest checks against measurements follow, for r²SCAN+rVV10. The steepest slope of a uniform reversal's energy against its polarisation, on the route where it's least, against the coercive fields along c of (111) HfO2 films with Ce, Y or Zr: 7.7 times as large on 5 values (mark 50%). This missed our marks. Films switch by nuclei and moving walls."], "members": [{"member": "Hf0.5Zr0.5O2", "r²SCAN+rVV10": 138.7, "r²SCAN": 150.5, "PBEsol": 143.2, "LDA": 138.4, "HSE06": 169.7}, {"member": "HfO2", "note": "Its own record lists a doubt. In PBEsol the band across the cation planes settled on another way than in r²SCAN+rVV10, so its top (167.1 meV per formula unit) isn't counted as this route's barrier.", "r²SCAN+rVV10": 168.1, "r²SCAN": 180.9, "LDA": 163.1, "HSE06": 197.8}, {"member": "ZrO2", "r²SCAN+rVV10": 134.6, "r²SCAN": 146.5, "PBEsol": 139.0, "LDA": 137.2, "HSE06": 166.9}], "agreement": {"margin": 2.0, "all methods": {"on_each_member's_sign": {"agree": 3, "disagree": 0}, "on_each_pair's_order": {"agree": 2, "disagree": 0, "too_close_to_tell": 1}}, "r²SCAN against r²SCAN+rVV10": {"on_each_member's_sign": {"agree": 3, "disagree": 0}, "on_each_pair's_order": {"agree": 3, "disagree": 0}, "mean_difference": 12.2, "mean_absolute_difference_as_percent_of_the_mean_size": 8.3, "mean_absolute_difference_in_changes_between_members_as_percent_of_their_mean_size": 3.0}, "LDA against r²SCAN+rVV10": {"on_each_member's_sign": {"agree": 3, "disagree": 0}, "on_each_pair's_order": {"agree": 2, "disagree": 0, "too_close_to_tell": 1}, "mean_difference": -0.9, "mean_absolute_difference_as_percent_of_the_mean_size": 1.8, "mean_absolute_difference_in_changes_between_members_as_percent_of_their_mean_size": 22.7}, "HSE06 against r²SCAN+rVV10": {"on_each_member's_sign": {"agree": 3, "disagree": 0}, "on_each_pair's_order": {"agree": 3, "disagree": 0}, "mean_difference": 31.0, "mean_absolute_difference_as_percent_of_the_mean_size": 21.1, "mean_absolute_difference_in_changes_between_members_as_percent_of_their_mean_size": 7.8}, "PBEsol against r²SCAN+rVV10": {"on_each_member's_sign": {"agree": 2, "disagree": 0}, "on_each_pair's_order": {"agree": 1, "disagree": 0}, "mean_difference": 4.45, "mean_absolute_difference_as_percent_of_the_mean_size": 3.3, "mean_absolute_difference_in_changes_between_members_as_percent_of_their_mean_size": 2.4}}}, {"quantity": "the barrier on the lowest free path found, in meV per formula unit", "methods_and_checks": ["DFT, from structures that the learned potential PET-MAD proposed. Each semilocal functional has its own relaxations, and any other method is a single point on those of r²SCAN+rVV10. A barrier is its top over the starting state, so it leaves out the larger climb from any lower structure on the way. On a free path the rows of atoms needn't reverse in step, so its barrier depends on the cell's size. The main method is r²SCAN+rVV10. The other methods have only the saddle that is highest in the main one. Barriers have no measured values. The nearest checks against measurements follow, for r²SCAN+rVV10. The steepest slope of a uniform reversal's energy against its polarisation, on the route where it's least, against the coercive fields along c of (111) HfO2 films with Ce, Y or Zr: 7.7 times as large on 5 values (mark 50%). This missed our marks. Films switch by nuclei and moving walls."], "members": [{"member": "Hf0.5Zr0.5O2", "r²SCAN+rVV10": 46.2, "r²SCAN": 51.0, "PBEsol": 47.0, "LDA": 46.0, "HSE06": 57.4}, {"member": "HfO2", "r²SCAN+rVV10": 56.2, "r²SCAN": 60.3, "PBEsol": 55.0, "LDA": 54.6}, {"member": "ZrO2", "r²SCAN+rVV10": 35.1, "r²SCAN": 34.8, "PBEsol": 34.3, "LDA": 29.6, "HSE06": 35.2}]}, {"quantity": "the polarisation that reverses by the tetragonal structure, in μC/cm²", "methods_and_checks": ["DFT, from structures that the learned potential PET-MAD proposed. Each semilocal functional has its own relaxations, and any other method is a single point on those of r²SCAN+rVV10. The nearest checks against measurements follow, for r²SCAN+rVV10. The polarisation by the tetragonal route, against spontaneous ones inferred from Y-doped HfO2 films: 12% off on 3 values (mark 20%). This met our marks. That polarisation, against √3 times the remanent one of (111) HfO2 films with Ce, Y or Zr: 2.1 times as large on 5 values (mark 20%); the changes are 46% off; 2 of 2 go the right way. This missed our marks. A remanent value counts only the part of a film that is polar and switches."], "members": [{"member": "Hf0.5Zr0.5O2", "r²SCAN+rVV10": 50.2, "r²SCAN": 48.2, "PBEsol": 50.5, "LDA": 52.5}, {"member": "HfO2", "r²SCAN+rVV10": 50.0, "r²SCAN": 48.1, "PBEsol": 50.3, "LDA": 52.5}, {"member": "ZrO2", "r²SCAN+rVV10": 49.4, "r²SCAN": 47.4, "PBEsol": 50.0, "LDA": 51.8}], "agreement": {"margin": 0.3, "all methods": {"on_each_member's_sign": {"agree": 3, "disagree": 0}, "on_each_pair's_order": {"agree": 1, "disagree": 0, "too_close_to_tell": 2}}, "r²SCAN against r²SCAN+rVV10": {"on_each_member's_sign": {"agree": 3, "disagree": 0}, "on_each_pair's_order": {"agree": 2, "disagree": 0, "too_close_to_tell": 1}, "mean_difference": -1.97, "mean_absolute_difference_as_percent_of_the_mean_size": 3.9, "mean_absolute_difference_in_changes_between_members_as_percent_of_their_mean_size": 12.5}, "PBEsol against r²SCAN+rVV10": {"on_each_member's_sign": {"agree": 3, "disagree": 0}, "on_each_pair's_order": {"agree": 1, "disagree": 0, "too_close_to_tell": 2}, "mean_difference": 0.4, "mean_absolute_difference_as_percent_of_the_mean_size": 0.8, "mean_absolute_difference_in_changes_between_members_as_percent_of_their_mean_size": 37.5}, "LDA against r²SCAN+rVV10": {"on_each_member's_sign": {"agree": 3, "disagree": 0}, "on_each_pair's_order": {"agree": 2, "disagree": 0, "too_close_to_tell": 1}, "mean_difference": 2.4, "mean_absolute_difference_as_percent_of_the_mean_size": 4.8, "mean_absolute_difference_in_changes_between_members_as_percent_of_their_mean_size": 25.0}}}, {"quantity": "the polarisation that reverses across the cation planes, in μC/cm²", "methods_and_checks": ["DFT, from structures that the learned potential PET-MAD proposed. Each semilocal functional has its own relaxations, and any other method is a single point on those of r²SCAN+rVV10. The nearest checks against measurements follow, for r²SCAN+rVV10. The polarisation by the tetragonal route, against spontaneous ones inferred from Y-doped HfO2 films: 12% off on 3 values (mark 20%). This met our marks. That polarisation, against √3 times the remanent one of (111) HfO2 films with Ce, Y or Zr: 2.1 times as large on 5 values (mark 20%); the changes are 46% off; 2 of 2 go the right way. This missed our marks. A remanent value counts only the part of a film that is polar and switches."], "members": [{"member": "Hf0.5Zr0.5O2", "r²SCAN": 66.3, "LDA": 64.8}, {"member": "HfO2", "r²SCAN+rVV10": 66.8, "r²SCAN": 68.1, "PBEsol": 66.7, "LDA": 66.5}, {"member": "ZrO2", "r²SCAN+rVV10": 65.6, "r²SCAN": 67.0, "PBEsol": 65.5, "LDA": 65.6}]}]}